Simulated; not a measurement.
{"material": "A free film of antipolar orthorhombic (Pbca) HfO2 with (211) faces, 5 layers of cations thick, at its crystal's own lattice, with 4 × (O replaced by 2 F) on each face of the cell", "series": ["A free film of antipolar orthorhombic (Pbca) HfO2 with (211) faces, 5 layers of cations thick, at its crystal's own lattice, with both faces ended alike. What changes is the ending.", "A free film of a compound in the phase antipolar orthorhombic (Pbca) with (211) faces, 5 layers of cations thick, at its crystal's own lattice, with 4 × (O replaced by 2 F) on each face of the cell. What changes is the compound."], "method": "Plane-wave PAW DFT in VASP 6.6.1, with static nuclei and a 600 eV cutoff, on a neutral periodic film of Hf40O72F16 with 14 Å of vacuum and a dipole correction. It was cut from the crystal's r²SCAN+rVV10 structure (indexed on a cell of 9.976, 5.215 and 5.042 Å at 90.0°, 90.0° and 90.0°), with a face of 7.254 × 12.335 Å at 88.9°. Energies are on a 1×1 k-mesh that is shifted off Γ. Levels are on a 2×2 one with Γ, which can miss a band's edge, and so are HSE06's energies, as differences from r²SCAN+rVV10's. One-shot HSE06 is HSE06's energy and levels on r²SCAN+rVV10's orbitals, without self-consistency. There is no vibrational energy, substrate or electrode. The learned potential PET-MAD, with an electrostatic term of ours, relaxed 708 arrangements of a face on 1 cut of the crystal, with the inside held, and then 48 whole films. It also relaxed 7 starts made from the forms that like films take at another thickness or strain, in a smaller cell or in a like compound. With steps from PET-MAD, r²SCAN+rVV10 relaxed 6 structures, and this is the lowest that keeps the phase. The others ended +0.05, +0.09, +0.21, +0.27 and +0.36 eV from it. No larger cell was searched, and no other phase unless this film or a like one fell into it. Every atom was free, with no symmetry. The other functionals' values are single points on that structure and on its crystal's. By our own marks, a film keeps its phase if at most a twentieth of its middle layers' bonds break, as few are new, and as vectors they lie within 0.35 Å of the crystal's on average. A bond that moves by over 1.2 Å counts as broken.", "known_errors": ["We have no measured energy for this sort of ending.", "The crystals' ionisation energies in HSE06, one-shot or self-consistent, against 9 from photoemission on oxides and GaN: 7% off on average (our mark is 10%), and 3 are too large in size; the changes between them are 71% off (mark 50%), and 24 of 27 go the right way. This missed our marks.", "A search with twice the effort, from another seed, found a lower form, by over 0.02 J/m², in 3 of 34 films with an ending or moved ions that keep their phase. The largest gain was 0.09 J/m², or 8% of their mean surface energy.", "The records give the forms so found, but a film with no such start may have missed as much.", "In PBEsol, Quantum ESPRESSO's energies for each area differ from VASP's by 1.1% on average, in 82 of our bare films.", "On average over the 348 of our bare HfO2 films that had both, one-shot HSE06 differs from self-consistent HSE06 by 0.3% in the energy for each area, +0.05 eV (+0.6%) in the ionisation energy and +0.13 eV (+2.5%) in the gap.", "Another code, our DFT code, with its own PAW files, puts the polar, antipolar and tetragonal crystals' r²SCAN+rVV10 energies over the monoclinic's within 2.1 meV per cation of VASP's, and within 3.5%."], "thickness_at_the_crystal's_density_nm": 1.47, "r²SCAN+rVV10_phase": "Of the 106 bonds that its middle has as cut, it has broken 0, and it has made 0 new. As vectors they lie 0.03 Å from the crystal's. The coordination there is 6.9. So it keeps its phase.", "energies": {"about": "The film's energy over that of its crystal and the gases, for the area of its two faces, so it's their mean. The cell takes up 16 HF and gives off 8 H2O, as free molecules at 0 K.", "surface_energy_J_per_m2": {"r²SCAN+rVV10": 0.0, "r²SCAN": -0.19, "PBEsol": -0.105, "LDA": -0.09, "one-shot HSE06": -0.149}, "the_compound's_usual_phase": "monoclinic (P2₁/c)", "the_film's_energy_over_that_phase's_crystal_and_the_gases_meV_per_cation": {"r²SCAN+rVV10": 24.1, "r²SCAN": -8.9, "PBEsol": 12.8, "LDA": 3.8, "one-shot HSE06": 15.2}, "its_own_crystal's_part_of_that_meV_per_cation": {"r²SCAN+rVV10": 24.0, "r²SCAN": 44.1, "PBEsol": 42.3, "LDA": 28.9, "one-shot HSE06": 56.9}, "coverage": "4.47 × (O replaced by 2 F) per nm²", "energy_of_the_change_from_the_bare_film_eV": {"for": "each (O replaced by 2 F)", "r²SCAN+rVV10": -2.287, "r²SCAN": -2.187, "PBEsol": -1.959, "LDA": -2.287, "one-shot HSE06": -1.937, "methods_agree_on_the_sign": "yes"}}, "r²SCAN+rVV10_stress": {"about": "The film's stress beyond its crystal's, as the mean of its two faces. It's positive where a face would shrink, and x is along the cell's first axis.", "surface_stress_N_per_m": {"xx": 3.02, "yy": 1.56, "xy": -1.06}}, "levels_eV": {"the_top's_vacuum_over_the_bottom's": {"r²SCAN+rVV10": 0.0, "r²SCAN": 0.0, "PBEsol": 0.0, "LDA": 0.0}, "about_the_edges": "Against the vacuum beside each face. The film's own edges are its last filled and first empty levels, wherever in the film they lie. The crystal's edges are those of the bulk, placed by the mean potential at the middle layers' cations, so they leave out surface states and confinement.", "the_film's_own_edges": {"r²SCAN+rVV10": {"top": {"ionisation_energy": 8.3, "electron_affinity": 3.43}, "bottom": {"ionisation_energy": 8.3, "electron_affinity": 3.43}, "gap": 4.87}, "one-shot HSE06": {"top": {"ionisation_energy": 9.06, "electron_affinity": 2.94}, "bottom": {"ionisation_energy": 9.06, "electron_affinity": 2.94}, "gap": 6.13}}, "the_crystal's_edges": {"r²SCAN+rVV10": {"top": {"ionisation_energy": 8.37, "electron_affinity": 3.5}, "bottom": {"ionisation_energy": 8.37, "electron_affinity": 3.51}, "gap": 4.86}, "one-shot HSE06": {"top": {"ionisation_energy": 9.12, "electron_affinity": 3.02}, "bottom": {"ionisation_energy": 9.12, "electron_affinity": 3.02}, "gap": 6.1}}, "change_in_the_crystal's_ionisation_energy_from_the_bare_film_as_the_faces'_mean": {"r²SCAN+rVV10": 0.77, "one-shot HSE06": 0.76, "methods_agree_on_the_sign": "yes"}}, "r²SCAN+rVV10_structure": {"about": "Coordinations are Hoppe's effective ones, with their weighted bond lengths. An anion's charge is Bader's, with its hydrogens'. A face's anions are those down to 1.2 Å under its outer layer of cations.", "space_group_within_0.05_A": "P-1", "its_cut_leaves_two_like_faces": true, "the_crystal": {"coordination": 6.9, "bond_A": 2.132, "bader_charge_e": 2.66, "anions": ["8 O on 3 cations at 2.10 Å, -1.33 e", "8 O on 4 cations at 2.17 Å, -1.34 e"]}, "layers_of_cations_from_the_top": {"coordination": [6.4, 6.8, 6.9, 6.8, 6.4], "bond_A": [2.113, 2.134, 2.133, 2.134, 2.113], "bader_charge_e": [2.69, 2.67, 2.66, 2.67, 2.69]}, "spacings_between_them_A": [2.932, 2.931, 2.931, 2.932], "their_changes_from_the_crystal's_percent": [0.0, 0.0, 0.0, 0.0], "each_face's_anions_and_any_foreign_ones_inside": {"top": ["2 F on 1 cation at 1.91 Å, -0.69 e", "4 F on 2 cations at 2.14 Å, -0.75 e", "2 F on 3 cations at 2.29 Å, -0.79 e", "6 O on 3 cations at 2.12 Å, -1.29 e", "4 O on 4 cations at 2.17 Å, -1.33 e"], "bottom": ["2 F on 1 cation at 1.91 Å, -0.69 e", "4 F on 2 cations at 2.14 Å, -0.75 e", "2 F on 3 cations at 2.29 Å, -0.79 e", "6 O on 3 cations at 2.12 Å, -1.29 e", "4 O on 4 cations at 2.17 Å, -1.33 e"]}, "cell_A": [[7.254, 0.0, 0.0], [0.246, 12.332, 0.0], [0.0, 0.0, 29.6]], "fractional_positions": {"F": "0.4885 0.8846 0.7633; 0.1356 0.1169 0.7619; 0.0042 0.6113 0.7429; 0.3561 0.4994 0.7386; 0.4965 0.0922 0.7377; 0.7314 0.2534 0.7317; 0.8749 0.9885 0.7283; 0.2371 0.9599 0.7041; 0.9446 0.8023 0.2959; 0.3069 0.7737 0.2717; 0.4504 0.5089 0.2683; 0.6852 0.6700 0.2623; 0.8257 0.2628 0.2614; 0.1775 0.1510 0.2571; 0.0461 0.6454 0.2382; 0.6934 0.8777 0.2367", "O": "0.7256 0.4586 0.7221; 0.2311 0.7614 0.7201; 0.7551 0.7727 0.7188; 0.2306 0.3021 0.7175; 0.5046 0.6639 0.6827; 0.9711 0.1703 0.6795; 0.0299 0.4963 0.6756; 0.4825 0.2051 0.6702; 0.6175 0.9576 0.6686; 0.9912 0.7000 0.6652; 0.4026 0.4615 0.6566; 0.7399 0.3449 0.6512; 0.9848 0.9155 0.6421; 0.3657 0.8221 0.6331; 0.2365 0.0872 0.6320; 0.1122 0.3168 0.6305; 0.7278 0.5781 0.6274; 0.7308 0.1132 0.6218; 0.2327 0.6134 0.6185; 0.7321 0.7772 0.6067; 0.4757 0.3286 0.5868; 0.4715 0.9944 0.5790; 0.9800 0.4985 0.5789; 0.9662 0.0228 0.5702; 0.4809 0.5295 0.5693; 0.1003 0.7892 0.5666; 0.8543 0.2855 0.5648; 0.2219 0.1869 0.5576; 0.4700 0.7450 0.5418; 0.5964 0.1466 0.5334; 0.8418 0.6485 0.5321; 0.7259 0.9105 0.5306; 0.2120 0.4082 0.5283; 0.2243 0.9424 0.5222; 0.7143 0.4368 0.5186; 0.2139 0.6069 0.5087; 0.9679 0.1553 0.4913; 0.4675 0.3254 0.4814; 0.9575 0.8199 0.4779; 0.9698 0.3540 0.4717; 0.4559 0.8518 0.4694; 0.3400 0.1137 0.4679; 0.5853 0.6157 0.4666; 0.7118 0.0172 0.4582; 0.9599 0.5754 0.4424; 0.3275 0.4767 0.4352; 0.0816 0.9730 0.4334; 0.7009 0.2328 0.4307; 0.2156 0.7394 0.4298; 0.2018 0.2637 0.4211; 0.7103 0.7679 0.4210; 0.7061 0.4336 0.4132; 0.4497 0.9850 0.3933; 0.9491 0.1488 0.3815; 0.4509 0.6490 0.3782; 0.4540 0.1841 0.3726; 0.0696 0.4454 0.3695; 0.9453 0.6750 0.3680; 0.8161 0.9402 0.3669; 0.1969 0.8467 0.3579; 0.4419 0.4174 0.3488; 0.7792 0.3007 0.3434; 0.1906 0.0623 0.3348; 0.5643 0.8046 0.3314; 0.6992 0.5572 0.3298; 0.1520 0.2660 0.3244; 0.2107 0.5919 0.3205; 0.6772 0.0984 0.3173; 0.9512 0.4602 0.2825; 0.4266 0.9895 0.2812; 0.9507 0.0008 0.2799; 0.4562 0.3036 0.2779", "Hf": "0.2442 0.1372 0.7036; 0.4865 0.8317 0.7029; 0.9976 0.8434 0.7021; 0.5034 0.3655 0.7017; 0.7823 0.6077 0.6966; 0.9618 0.3490 0.6935; 0.2310 0.6057 0.6926; 0.7121 0.1024 0.6920; 0.4967 0.6808 0.6052; 0.9957 0.1783 0.6045; 0.7418 0.9405 0.6015; 0.2443 0.4419 0.5994; 0.4582 0.1676 0.5978; 0.9623 0.6663 0.5961; 0.2123 0.9293 0.5958; 0.7073 0.4270 0.5920; 0.4870 0.0053 0.5056; 0.9818 0.5067 0.5050; 0.2314 0.7704 0.5016; 0.7349 0.2665 0.5010; 0.4469 0.4957 0.4990; 0.9504 0.9919 0.4985; 0.2000 0.2555 0.4950; 0.6948 0.7570 0.4944; 0.4745 0.3352 0.4080; 0.9695 0.8330 0.4042; 0.2196 0.0959 0.4039; 0.7235 0.5946 0.4022; 0.9375 0.3203 0.4006; 0.4400 0.8217 0.3985; 0.1860 0.5840 0.3955; 0.6851 0.0815 0.3948; 0.4697 0.6598 0.3081; 0.9508 0.1565 0.3074; 0.2200 0.4132 0.3065; 0.3995 0.1546 0.3034; 0.6784 0.3967 0.2983; 0.1842 0.9188 0.2979; 0.6953 0.9306 0.2972; 0.9375 0.6250 0.2964"}}, "run_times": ["a crystal's r²SCAN+rVV10 relaxation in VASP, with steps from PET-MAD, 2 runs (12 to 24 atoms): 473 to 482 s each on 16 vCPUs (AMD EPYC).", "a search of the faces with the learned potential PET-MAD, 5 runs (120 to 128 atoms): 355 to 832 s each on 16 vCPUs (AMD EPYC, Intel Xeon).", "a film's r²SCAN+rVV10 relaxation in VASP, with steps from PET-MAD, 8 runs (120 to 128 atoms): 995 to 2,230 s each on 32 vCPUs (AMD EPYC, Intel Xeon).", "relaxations with the learned potential PET-MAD, 4 runs (120 to 128 atoms): 53 to 209 s each on 8 vCPUs (AMD EPYC, Intel Xeon).", "a film's single points in VASP, in r²SCAN+rVV10, r²SCAN, PBEsol and the LDA, with Bader's charges by critic2, 2 runs (120 to 128 atoms): 1,932 to 2,370 s each on 32 vCPUs (AMD EPYC).", "a film's one-shot HSE06 single point in VASP, after one in r²SCAN+rVV10, 2 runs (120 to 128 atoms): 5,178 to 7,320 s each on 32 vCPUs (AMD EPYC).", "a crystal's single points in VASP, in r²SCAN+rVV10, r²SCAN, PBEsol and the LDA, with Bader's charges by critic2 (24 atoms): 330 s on 8 vCPUs (AMD EPYC).", "a crystal's one-shot HSE06 single point in VASP, after one in r²SCAN+rVV10, 2 runs (24 atoms): 238 to 517 s each on 16 vCPUs (AMD EPYC, Intel Xeon).", "a crystal's single points in VASP, in r²SCAN+rVV10, r²SCAN, PBEsol and the LDA, with Bader's charges by critic2, 2 runs (12 to 24 atoms): 176 to 325 s each on 16 vCPUs (AMD EPYC).", "a crystal's one-shot HSE06 single point in VASP, after one in r²SCAN+rVV10 (12 atoms): 135 s on 8 vCPUs (AMD EPYC).", "a molecule's r²SCAN+rVV10 relaxation in VASP, and its single points in the other functionals, 2 runs (2 to 3 atoms): 457 to 496 s each on 16 vCPUs (AMD EPYC)."]}